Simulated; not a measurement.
{"material": "CuAu(101) on LaB₆(111) (calcium hexaboride structure)", "family": "metal films on borides", "design": {"metal": "CuAu(101)", "substrate": "LaB6(111)"}, "interface": "CuAu(101) on LaB₆(111) (calcium hexaboride structure)", "metal_structure": "L1₀", "model": "A clean film on a clean face, at 0 K. It is strained to a common cell with at least six of its atoms to a layer, and never to a smaller one or a multiple of that, even where the two lattices match, so it usually meets the face at many different sites. The work of adhesion is the work to part them, or twice the metal's surface energy if that is less. The contact angle follows from it by the Young–Dupré equation.", "method": "r²SCAN+rVV10 with PAW at 450 eV, in the DFT code. The learned potential PET-MAD searched for the face's reconstruction and the film's placing, and DFT relaxed the lowest that it found, with the ceramic's lower half held and the film's outer layers rigid. There is no dipole correction. Each material's crystal and surface energy, and an insulator's band edges, were calculated once beforehand, and aren't among this design's timed runs.", "check_against_measurements": {"summary": "The work of adhesion was compared with published wetting, mostly read at second hand (Samsonov 1973, Passerone 2006 and 2007, and others). Nearly all is of liquid drops, whose works were divided by 0.78, the median ratio of the liquids' measured tensions to the calculated surface energies. On 18 pairs, changes were 1.21 J/m² off, against 1.36 for predicting none. All 18 were calculated to wet fully, though 13 were measured at over 90°, perhaps on oxidised faces. Each value is then twice the metal's surface energy, whatever the substrate. With one disputed pair, Cu on TiB₂, the method is no better than predicting no change. The height is unchecked. Those pairs are all on TiB₂, ZrB₂ and HfB₂, so the other borides are unchecked, as are films of Sb, Bi and compounds.", "properties": {"work of adhesion": {"bar": "missed, with an error in a change of 1.21 J/m² where at most 0.45 was allowed, and 55% of signs right where 80% were needed", "least_change_taken_as_resolved": "1.3 J/m²"}}}, "warnings": ["The film is perfectly ordered, and none of its elements is let gather at a face. Its contact angle is only formal."], "work_of_adhesion_J_per_m2": 1.76, "work_to_part_J_per_m2": 1.76, "work_to_part_before_sides_relax_J_per_m2": 2.24, "work_to_part_by_PET_MAD_J_per_m2": 1.15, "given_back_as_sides_relax_J_per_m2": {"film": 0.24, "ceramic": 0.24}, "contact_angle_degrees": 75, "metal_surface_energy_J_per_m2": 1.41, "ceramic_surface_energy_mean_of_both_faces_J_per_m2": 1.83, "first_layer_above_highest_ceramic_atom_angstrom": 1.89, "first_layer_to_nearest_ceramic_atom": {"Au–B": {"least_angstrom": 2.22, "mean_angstrom": 2.51, "film_atoms": 12, "film_atoms_near_the_least": 8, "near_means_within_angstrom": 0.35}, "Au–La": {"least_angstrom": 3.15, "mean_angstrom": 3.36, "film_atoms": 12, "film_atoms_near_the_least": 8, "near_means_within_angstrom": 0.35}, "Cu–B": {"least_angstrom": 2.09, "mean_angstrom": 2.57, "film_atoms": 12, "film_atoms_near_the_least": 8, "near_means_within_angstrom": 0.35}, "Cu–La": {"least_angstrom": 2.95, "mean_angstrom": 3.4, "film_atoms": 12, "film_atoms_near_the_least": 5, "near_means_within_angstrom": 0.35}}, "in_the_top_angstrom_of_a_cell_of_the_bare_face": "6 B and 1 La", "area_angstrom2": 148.9, "film_principal_strains": [0.0305, -0.067], "angle_as_laid_between_film_shortest_in_plane_bond_and_face_shortest_repeat_degrees": 4.7, "k_mesh": [4, 1, 1], "crystals": ["LaB₆ is indexed in Pm-3m, with a = 4.147 Å, as DFT relaxed it. It started from the Crystallography Open Database's entry 2104747, which PET-MAD relaxed first.", "CuAu is indexed in P4/mmm, with a = 2.845 Å, c = 3.533 Å, as DFT relaxed it. It started from the Crystallography Open Database's entry 9004223, which PET-MAD relaxed first."], "structure_relaxed_by_PET_MAD": {"cell_angstrom": [[5.864, 0.0, 0.0], [2.932, 25.394, 0.0], [0.0, 0.0, 27.912]], "elements": ["B", "B", "B", "B", "B", "B", "B", "B", "B", "B", "B", "B", "B", "B", "B", "La", "La", "La", "La", "La", "B", "B", "B", "B", "B", "B", "B", "B", "B", "B", "B", "B", "B", "B", "B", "B", "B", "B", "B", "B", "B", "B", "B", "B", "B", "B", "B", "B", "B", "B", "La", "La", "La", "La", "La", "B", "B", "B", "B", "B", "B", "B", "B", "B", "B", "B", "B", "B", "B", "B", "B", "B", "B", "B", "B", "B", "B", "B", "B", "B", "B", "B", "B", "B", "B", "La", "La", "La", "La", "La", "B", "B", "B", "B", "B", "B", "B", "B", "B", "B", "B", "B", "B", "B", "B", "B", "B", "B", "B", "B", "B", "B", "B", "B", "B", "B", "B", "B", "B", "B", "La", "La", "La", "La", "La", "B", "B", "B", "B", "B", "B", "B", "B", "B", "B", "B", "B", "B", "B", "B", "Cu", "Cu", "Cu", "Cu", "Cu", "Cu", "Cu", "Cu", "Cu", "Cu", "Cu", "Cu", "Au", "Au", "Au", "Au", "Au", "Au", "Au", "Au", "Au", "Au", "Au", "Au", "Cu", "Cu", "Cu", "Cu", "Cu", "Cu", "Cu", "Cu", "Cu", "Cu", "Cu", "Cu", "Au", "Au", "Au", "Au", "Au", "Au", "Au", "Au", "Au", "Au", "Au", "Au", "Cu", "Cu", "Cu", "Cu", "Cu", "Cu", "Cu", "Cu", "Cu", "Cu", "Cu", "Cu", "Au", "Au", "Au", "Au", "Au", "Au", "Au", "Au", "Au", "Au", "Au", "Au", "Cu", "Cu", "Cu", "Cu", "Cu", "Cu", "Cu", "Cu", "Cu", "Cu", "Cu", "Cu", "Au", "Au", "Au", "Au", "Au", "Au", "Au", "Au", "Au", "Au", "Au", "Au"], "positions_angstrom": [[6.673, 19.849, 5.5], [3.741, 24.928, 5.5], [3.741, 4.613, 5.5], [6.673, 9.692, 5.5], [3.741, 14.77, 5.5], [2.933, 16.17, 5.501], [5.865, 21.248, 5.501], [5.865, 0.933, 5.501], [2.933, 6.012, 5.501], [5.865, 11.091, 5.501], [5.057, 19.848, 5.502], [7.989, 24.927, 5.502], [2.125, 4.612, 5.502], [5.057, 9.691, 5.502], [2.125, 14.77, 5.502], [5.864, 16.929, 5.956], [2.932, 22.008, 5.956], [2.932, 1.693, 5.956], [5.864, 6.772, 5.956], [2.932, 11.85, 5.956], [7.925, 19.126, 6.272], [4.993, 24.204, 6.272], [4.993, 3.889, 6.272], [2.061, 8.968, 6.272], [4.993, 14.047, 6.272], [2.932, 17.616, 6.272], [5.864, 22.694, 6.272], [5.864, 2.379, 6.272], [2.932, 7.458, 6.272], [5.864, 12.537, 6.272], [3.804, 19.126, 6.273], [6.736, 24.204, 6.273], [0.872, 3.889, 6.273], [3.804, 8.968, 6.273], [6.736, 14.047, 6.273], [3.814, 18.113, 7.732], [6.746, 23.192, 7.732], [0.881, 2.876, 7.732], [3.814, 7.955, 7.732], [6.746, 13.034, 7.732], [2.932, 19.64, 7.731], [5.864, 24.719, 7.731], [5.864, 4.404, 7.731], [2.932, 9.483, 7.731], [5.864, 14.561, 7.731], [7.914, 18.113, 7.731], [4.982, 23.192, 7.731], [4.982, 2.877, 7.731], [2.05, 7.955, 7.731], [4.982, 13.034, 7.731], [2.934, 15.234, 8.316], [5.866, 20.313, 8.316], [2.934, 25.392, 8.316], [2.934, 5.076, 8.316], [5.866, 10.155, 8.316], [4.984, 17.437, 8.723], [7.917, 22.516, 8.723], [2.052, 2.201, 8.723], [4.984, 7.28, 8.723], [2.052, 12.358, 8.723], [5.864, 15.913, 8.723], [2.932, 20.992, 8.723], [2.932, 0.677, 8.723], [5.864, 5.756, 8.723], [2.932, 10.834, 8.723], [6.744, 17.437, 8.723], [3.812, 22.516, 8.723], [3.812, 2.201, 8.723], [0.88, 7.28, 8.723], [3.812, 12.358, 8.723], [6.744, 16.432, 10.173], [3.809, 21.496, 10.161], [3.807, 1.18, 10.185], [0.875, 6.264, 10.16], [3.81, 11.35, 10.17], [5.864, 17.941, 10.174], [2.929, 23.019, 10.168], [2.93, 2.702, 10.17], [5.864, 7.783, 10.164], [2.932, 12.876, 10.168], [4.99, 16.429, 10.175], [7.916, 21.494, 10.162], [2.054, 1.178, 10.184], [4.987, 6.262, 10.158], [2.06, 11.348, 10.171], [2.936, 18.597, 10.812], [5.868, 23.694, 10.851], [5.872, 3.387, 10.731], [2.939, 8.48, 10.744], [5.868, 13.536, 10.739], [2.062, 15.775, 11.169], [4.979, 20.814, 11.169], [4.978, 0.497, 11.209], [2.055, 5.583, 11.13], [4.99, 10.658, 11.145], [5.862, 19.283, 11.188], [2.926, 24.363, 11.194], [2.928, 4.07, 11.137], [5.867, 9.143, 11.14], [2.934, 14.251, 11.15], [3.809, 15.77, 11.172], [6.741, 20.813, 11.171], [0.878, 0.496, 11.21], [3.804, 5.583, 11.128], [6.748, 10.655, 11.149], [6.761, 19.796, 12.613], [3.828, 24.844, 12.644], [3.796, 4.589, 12.595], [6.731, 9.648, 12.609], [3.806, 14.737, 12.604], [2.932, 16.264, 12.674], [5.858, 21.338, 12.601], [5.861, 1.0, 12.659], [2.933, 6.103, 12.569], [5.867, 11.165, 12.588], [4.955, 19.795, 12.604], [7.885, 24.846, 12.641], [2.068, 4.59, 12.603], [4.996, 9.648, 12.598], [2.05, 14.741, 12.592], [5.869, 16.854, 13.046], [2.927, 21.986, 12.927], [2.938, 1.767, 13.042], [5.866, 6.759, 13.024], [2.932, 11.833, 13.073], [7.937, 19.181, 13.645], [4.981, 24.134, 13.668], [5.028, 3.892, 13.433], [2.068, 8.945, 13.535], [5.0, 14.018, 13.513], [2.927, 17.665, 13.656], [5.85, 22.644, 13.648], [5.868, 2.425, 13.52], [2.937, 7.503, 13.433], [5.862, 12.568, 13.456], [3.779, 19.193, 13.655], [6.723, 24.138, 13.675], [0.832, 3.898, 13.451], [3.792, 8.947, 13.516], [6.718, 14.021, 13.491], [11.741, 7.828, 15.857], [8.678, 7.791, 15.504], [8.834, 12.023, 15.967], [8.608, 16.284, 15.292], [8.82, 20.409, 15.399], [8.751, 24.794, 14.658], [8.721, 28.978, 15.403], [11.584, 12.064, 15.565], [11.782, 16.168, 15.902], [11.579, 20.474, 14.62], [11.707, 24.826, 15.497], [11.728, 28.931, 15.736], [7.298, 5.641, 15.767], [10.211, 5.716, 15.773], [10.218, 9.886, 15.593], [10.165, 14.233, 15.672], [10.268, 18.252, 15.674], [10.221, 22.663, 15.667], [10.173, 26.844, 15.82], [7.284, 9.998, 15.593], [7.335, 14.071, 15.657], [13.066, 18.419, 15.692], [13.173, 22.612, 15.651], [13.236, 26.818, 15.847], [11.708, 5.787, 17.986], [8.764, 5.734, 18.001], [8.781, 10.046, 17.907], [8.756, 14.215, 17.942], [8.782, 18.508, 17.984], [8.777, 22.629, 17.941], [8.778, 26.858, 18.073], [11.69, 9.986, 17.868], [11.719, 14.286, 17.936], [11.694, 18.45, 17.964], [11.708, 22.651, 17.995], [11.704, 26.877, 17.999], [7.35, 7.91, 17.975], [10.195, 7.895, 17.951], [10.296, 12.143, 18.023], [10.193, 16.361, 17.934], [10.269, 20.563, 17.703], [10.235, 24.745, 17.834], [10.211, 29.013, 17.919], [7.255, 12.121, 17.978], [7.367, 16.384, 17.978], [13.154, 20.565, 17.716], [13.184, 24.739, 17.842], [13.204, 29.02, 17.925], [11.708, 8.055, 20.196], [8.776, 8.055, 20.196], [8.776, 12.287, 20.196], [8.776, 16.52, 20.196], [8.776, 20.752, 20.196], [8.776, 24.984, 20.196], [8.776, 29.217, 20.196], [11.708, 12.287, 20.196], [11.708, 16.52, 20.196], [11.708, 20.752, 20.196], [11.708, 24.984, 20.196], [11.708, 29.217, 20.196], [7.31, 5.939, 20.196], [10.242, 5.939, 20.196], [10.242, 10.171, 20.196], [10.242, 14.404, 20.196], [10.242, 18.636, 20.196], [10.242, 22.868, 20.196], [10.242, 27.1, 20.196], [7.31, 10.171, 20.196], [7.31, 14.404, 20.196], [13.174, 18.636, 20.196], [13.174, 22.868, 20.196], [13.174, 27.1, 20.196], [11.708, 6.39, 22.412], [8.776, 6.39, 22.412], [8.776, 10.622, 22.412], [8.776, 14.855, 22.412], [8.776, 19.087, 22.412], [8.776, 23.319, 22.412], [8.776, 27.552, 22.412], [11.708, 10.622, 22.412], [11.708, 14.855, 22.412], [11.708, 19.087, 22.412], [11.708, 23.319, 22.412], [11.708, 27.552, 22.412], [7.31, 8.506, 22.412], [10.242, 8.506, 22.412], [10.242, 12.738, 22.412], [10.242, 16.971, 22.412], [10.242, 21.203, 22.412], [10.242, 25.435, 22.412], [10.242, 29.668, 22.412], [7.31, 12.738, 22.412], [7.31, 16.971, 22.412], [13.174, 21.203, 22.412], [13.174, 25.435, 22.412], [13.174, 29.668, 22.412]]}, "structure_relaxed_by_DFT": {"cell_angstrom": [[5.864, 0.0, 0.0], [2.932, 25.394, 0.0], [0.0, 0.0, 27.912]], "elements": ["B", "B", "B", "B", "B", "B", "B", "B", "B", "B", "B", "B", "B", "B", "B", "La", "La", "La", "La", "La", "B", "B", "B", "B", "B", "B", "B", "B", "B", "B", "B", "B", "B", "B", "B", "B", "B", "B", "B", "B", "B", "B", "B", "B", "B", "B", "B", "B", "B", "B", "La", "La", "La", "La", "La", "B", "B", "B", "B", "B", "B", "B", "B", "B", "B", "B", "B", "B", "B", "B", "B", "B", "B", "B", "B", "B", "B", "B", "B", "B", "B", "B", "B", "B", "B", "La", "La", "La", "La", "La", "B", "B", "B", "B", "B", "B", "B", "B", "B", "B", "B", "B", "B", "B", "B", "B", "B", "B", "B", "B", "B", "B", "B", "B", "B", "B", "B", "B", "B", "B", "La", "La", "La", "La", "La", "B", "B", "B", "B", "B", "B", "B", "B", "B", "B", "B", "B", "B", "B", "B", "Cu", "Cu", "Cu", "Cu", "Cu", "Cu", "Cu", "Cu", "Cu", "Cu", "Cu", "Cu", "Au", "Au", "Au", "Au", "Au", "Au", "Au", "Au", "Au", "Au", "Au", "Au", "Cu", "Cu", "Cu", "Cu", "Cu", "Cu", "Cu", "Cu", "Cu", "Cu", "Cu", "Cu", "Au", "Au", "Au", "Au", "Au", "Au", "Au", "Au", "Au", "Au", "Au", "Au", "Cu", "Cu", "Cu", "Cu", "Cu", "Cu", "Cu", "Cu", "Cu", "Cu", "Cu", "Cu", "Au", "Au", "Au", "Au", "Au", "Au", "Au", "Au", "Au", "Au", "Au", "Au", "Cu", "Cu", "Cu", "Cu", "Cu", "Cu", "Cu", "Cu", "Cu", "Cu", "Cu", "Cu", "Au", "Au", "Au", "Au", "Au", "Au", "Au", "Au", "Au", "Au", "Au", "Au"], "positions_angstrom": [[6.673, 19.849, 5.5], [3.741, 24.928, 5.5], [3.741, 4.613, 5.5], [6.673, 9.692, 5.5], [3.741, 14.77, 5.5], [2.933, 16.17, 5.501], [5.865, 21.248, 5.501], [5.865, 0.933, 5.501], [2.933, 6.012, 5.501], [5.865, 11.091, 5.501], [5.057, 19.848, 5.502], [7.989, 24.927, 5.502], [2.125, 4.612, 5.502], [5.057, 9.691, 5.502], [2.125, 14.77, 5.502], [5.864, 16.929, 5.956], [2.932, 22.008, 5.956], [2.932, 1.693, 5.956], [5.864, 6.772, 5.956], [2.932, 11.85, 5.956], [7.925, 19.126, 6.272], [4.993, 24.204, 6.272], [4.993, 3.889, 6.272], [2.061, 8.968, 6.272], [4.993, 14.047, 6.272], [2.932, 17.616, 6.272], [5.864, 22.694, 6.272], [5.864, 2.379, 6.272], [2.932, 7.458, 6.272], [5.864, 12.537, 6.272], [3.804, 19.126, 6.273], [6.736, 24.204, 6.273], [0.872, 3.889, 6.273], [3.804, 8.968, 6.273], [6.736, 14.047, 6.273], [3.814, 18.113, 7.732], [6.746, 23.192, 7.732], [0.881, 2.876, 7.732], [3.814, 7.955, 7.732], [6.746, 13.034, 7.732], [2.932, 19.64, 7.731], [5.864, 24.719, 7.731], [5.864, 4.404, 7.731], [2.932, 9.483, 7.731], [5.864, 14.561, 7.731], [7.914, 18.113, 7.731], [4.982, 23.192, 7.731], [4.982, 2.877, 7.731], [2.05, 7.955, 7.731], [4.982, 13.034, 7.731], [2.934, 15.234, 8.316], [5.866, 20.313, 8.316], [2.934, 25.392, 8.316], [2.934, 5.076, 8.316], [5.866, 10.155, 8.316], [4.984, 17.437, 8.723], [7.917, 22.516, 8.723], [2.052, 2.201, 8.723], [4.984, 7.28, 8.723], [2.052, 12.358, 8.723], [5.864, 15.913, 8.723], [2.932, 20.992, 8.723], [2.932, 0.677, 8.723], [5.864, 5.756, 8.723], [2.932, 10.834, 8.723], [6.744, 17.437, 8.723], [3.812, 22.516, 8.723], [3.812, 2.201, 8.723], [0.88, 7.28, 8.723], [3.812, 12.358, 8.723], [6.748, 16.428, 10.162], [3.816, 21.493, 10.159], [3.814, 1.177, 10.175], [0.877, 6.26, 10.156], [3.818, 11.349, 10.157], [5.866, 17.947, 10.165], [2.931, 23.023, 10.161], [2.93, 2.704, 10.163], [5.864, 7.788, 10.155], [2.934, 12.881, 10.159], [4.986, 16.426, 10.166], [7.911, 21.49, 10.158], [2.046, 1.176, 10.171], [4.98, 6.26, 10.153], [2.056, 11.346, 10.162], [2.934, 18.61, 10.669], [5.864, 23.689, 10.693], [5.865, 3.388, 10.651], [2.933, 8.474, 10.643], [5.867, 13.544, 10.631], [2.059, 15.777, 11.146], [4.982, 20.812, 11.15], [4.977, 0.493, 11.182], [2.044, 5.576, 11.124], [4.988, 10.671, 11.126], [5.866, 19.283, 11.162], [2.927, 24.363, 11.157], [2.924, 4.059, 11.125], [5.87, 9.144, 11.117], [2.935, 14.245, 11.131], [3.813, 15.771, 11.151], [6.744, 20.81, 11.148], [0.882, 0.493, 11.174], [3.807, 5.576, 11.116], [6.755, 10.659, 11.132], [6.766, 19.792, 12.599], [3.848, 24.835, 12.596], [3.803, 4.574, 12.574], [6.731, 9.647, 12.586], [3.8, 14.741, 12.584], [2.928, 16.282, 12.634], [5.864, 21.337, 12.589], [5.87, 0.995, 12.63], [2.933, 6.095, 12.547], [5.867, 11.171, 12.572], [4.954, 19.785, 12.587], [7.89, 24.837, 12.619], [2.058, 4.579, 12.591], [4.988, 9.65, 12.561], [2.05, 14.745, 12.567], [5.869, 16.846, 12.976], [2.931, 21.986, 12.882], [2.939, 1.734, 12.979], [5.858, 6.788, 12.976], [2.938, 11.856, 12.99], [7.939, 19.176, 13.626], [4.994, 24.136, 13.617], [5.021, 3.868, 13.431], [2.07, 8.948, 13.514], [5.007, 14.036, 13.482], [2.925, 17.657, 13.651], [5.862, 22.656, 13.608], [5.883, 2.411, 13.512], [2.937, 7.496, 13.416], [5.859, 12.577, 13.453], [3.785, 19.178, 13.632], [6.737, 24.142, 13.645], [0.836, 3.895, 13.481], [3.775, 8.947, 13.459], [6.702, 14.044, 13.455], [11.835, 7.764, 15.858], [8.534, 7.728, 15.48], [8.912, 11.892, 15.939], [8.564, 16.137, 15.306], [8.838, 20.352, 15.399], [8.878, 24.849, 14.646], [8.588, 28.966, 15.439], [11.484, 11.94, 15.514], [11.838, 16.028, 15.863], [11.61, 20.411, 14.632], [11.637, 24.831, 15.482], [11.839, 28.927, 15.694], [7.274, 5.519, 15.65], [10.203, 5.787, 15.73], [10.197, 9.705, 15.516], [10.179, 14.139, 15.625], [10.266, 18.122, 15.599], [10.244, 22.622, 15.616], [10.184, 26.93, 15.759], [7.284, 9.977, 15.537], [7.314, 13.858, 15.586], [13.085, 18.322, 15.644], [13.184, 22.662, 15.578], [13.239, 26.753, 15.788], [11.745, 5.808, 17.903], [8.735, 5.753, 17.901], [8.82, 10.073, 17.852], [8.728, 14.235, 17.851], [8.806, 18.523, 17.916], [8.768, 22.64, 17.855], [8.778, 26.87, 17.999], [11.663, 10.004, 17.766], [11.755, 14.308, 17.897], [11.675, 18.467, 17.868], [11.719, 22.649, 17.932], [11.713, 26.892, 17.926], [7.366, 7.959, 17.964], [10.2, 7.895, 17.896], [10.31, 12.2, 17.994], [10.198, 16.356, 17.853], [10.265, 20.579, 17.638], [10.236, 24.756, 17.763], [10.222, 29.018, 17.858], [7.256, 12.12, 17.903], [7.37, 16.43, 17.938], [13.158, 20.562, 17.581], [13.173, 24.748, 17.798], [13.214, 29.054, 17.902], [11.712, 8.084, 20.104], [8.78, 8.084, 20.104], [8.78, 12.316, 20.104], [8.78, 16.548, 20.104], [8.78, 20.78, 20.104], [8.78, 25.013, 20.104], [8.78, 29.245, 20.104], [11.712, 12.316, 20.104], [11.712, 16.548, 20.104], [11.712, 20.78, 20.104], [11.712, 25.013, 20.104], [11.712, 29.245, 20.104], [7.314, 5.967, 20.105], [10.246, 5.967, 20.105], [10.246, 10.2, 20.105], [10.246, 14.432, 20.105], [10.246, 18.664, 20.105], [10.246, 22.897, 20.105], [10.246, 27.129, 20.105], [7.314, 10.2, 20.105], [7.314, 14.432, 20.105], [13.178, 18.664, 20.105], [13.178, 22.897, 20.105], [13.178, 27.129, 20.105], [11.712, 6.418, 22.32], [8.78, 6.418, 22.32], [8.78, 10.651, 22.32], [8.78, 14.883, 22.32], [8.78, 19.115, 22.32], [8.78, 23.348, 22.32], [8.78, 27.58, 22.32], [11.712, 10.651, 22.32], [11.712, 14.883, 22.32], [11.712, 19.115, 22.32], [11.712, 23.348, 22.32], [11.712, 27.58, 22.32], [7.314, 8.534, 22.321], [10.246, 8.534, 22.321], [10.246, 12.767, 22.321], [10.246, 16.999, 22.321], [10.246, 21.231, 22.321], [10.246, 25.464, 22.321], [10.246, 29.696, 22.321], [7.314, 12.767, 22.321], [7.314, 16.999, 22.321], [13.178, 21.231, 22.321], [13.178, 25.464, 22.321], [13.178, 29.696, 22.321]]}, "notes_on_the_results": {"warnings": ["The ceramic's top, from which the height is taken, is at its highest B, and 0.26 Å above the bare face's. Of the atoms in its outer 1 Å, 8 of 30 B have risen by 0.12 to 0.26 Å. The rest have kept their heights within 0.1 Å."]}, "run_times": ["search of a film's placings with PET-MAD (236 atoms): 247 s on 16 vCPUs (AMD EPYC).", "r²SCAN+rVV10 relaxation of a slab, 5 runs (96 to 236 atoms): 188 to 3,163 s each on 16 vCPUs (Intel Xeon)."]}